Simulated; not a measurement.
{"formula": "HfGeSi", "space_group": "Cmcm", "property": "Bader charges", "method": {"name": "r²SCAN, with Bader's analysis of the density", "program": "our DFT code", "known_error": "In our tests on over 100 crystals, our DFT code's and VASP's mean charges of an element differed by 0.01 e in the median, and by about 0.3 e at most, in perchlorates, where our DFT code's match a calculation with all the electrons."}, "notes": ["A Bader charge is not an oxidation state: in a salt it's usually smaller, and in an alloy it also counts how the atoms share the space.", "Our own script averages the atoms' charges, and gives any maximum of the density on a bond between two like atoms of a non-metal or metalloid to those atoms.", "Electrons between the atoms, as in an electride, count as an atom's unless the density has a maximum there.", "The values leave out spin–orbit coupling."], "values": {"mean_charges_e": {"Hf": 1.49, "Ge": -0.88, "Si": -0.6}, "mean_basin_volumes_Å3": {"Hf": 13.8, "Ge": 19.5, "Si": 17.8}}, "structure": {"cell": {"a": 3.71, "b": 14.933, "c": 3.69}, "sites": [["Hf", "4c", 0, 0.11, 0.25], ["Ge", "4c", 0, 0.4406, 0.25], ["Si", "4c", 0, 0.7497, 0.25]], "relaxed_in": "r²SCAN", "starting_structure": "a calculated one from the Alexandria database"}, "ground_state": {"method": "r²SCAN", "program": "our DFT code", "energy_above_hull_meV_per_atom": 61, "magnetic_order": "none"}, "run_times": {"this_property": ["Our DFT code, r²SCAN single point with Bader charges (6 atoms, 896 k-points): 29 s on 4 vCPUs (AMD EPYC)."]}}